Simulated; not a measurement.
{"formula": "Cs3CoCl5", "space_group": "I4/mcm", "property": "surface energy and band edges", "of": {"face": "(1 1 0)", "terminations": ["Cs2Cl2, with Cs at 1.15 Å beneath it as cut", "Cs, with 2 Cl at 0.23 Å beneath it as cut"]}, "method": {"name": "r²SCAN+U+rVV10 (U = 2.3 eV on Co) on a slab", "program": "dft", "known_error": "Magnets with a gap are untested, and on ten faces of other crystals ionisation energies were on average 0.8 eV too low in r²SCAN and 0.4 eV off in HSE06, and up to 1.7 and 1.1 too low. No slab in those tests had a U."}, "notes": ["The slab was started in the crystal's magnetic order, and no other was tried at the face.", "The band edges are the crystal's own, and leave out the face's states in the gap, which either side may hold.", "The moments are sizes, for each element's outermost atoms, however deep those lie. Each is within a sphere whose radius is about 0.4 of its atom's shortest bond, so a change in that bond at the face changes the value by that alone.", "The cut breaks 17.2 Cs–Cl (3.40 to 3.74 Å) bonds per nm², for the two new faces together.", "The slab's two sides differ, so its energy and stress are their means, and any pair of numbers is in the order of the terminations.", "In the slab's middle, the orbitals that have a U started from the crystal's own filling. Near its faces they went on from a thinner slab's, which had started from that too. The free atoms were slightly shaken. The outer ions' other fillings weren't searched, and one may lie lower.", "The slab is bare and stoichiometric. A learned potential (PET-OMat) chose its cut and starting positions, from which r²SCAN+U+rVV10 relaxed it, with its middle held. A reconstruction may have been missed.", "The remaining notes are on the crystal's structure and ground state.", "In our tests on five chlorides and bromides, the gap in r²SCAN with a U was up to 1.5 eV too narrow.", "r²SCAN+U+rVV10 can choose the wrong magnetic order, or give one to a crystal that really has none."], "caution": "The crystal's structure or ground state is in some doubt; see the notes after the results.", "values": {"mean_surface_energy_J_per_m2": 0.28, "ionisation_energy_eV": [6.3, 6.05], "electron_affinity_eV": [2.71, 2.46], "filled_surface_states_above_valence_top_eV": 0.32, "mean_tensile_surface_stress_averaged_over_directions_N_per_m": 0.1, "outer_atoms_move_out_from_slab_middle_A": [{"Cl": -0.04, "Cs": -0.29}, {"Cs": -0.03}], "moment_within_spheres_of_topmost_atoms_μB": [{"Co": 2.57}, {"Co": 2.57}], "their_moment_within_spheres_in_the_crystal_μB": [{"Co": 2.57}, {"Co": 2.57}]}, "structure": {"cell": {"a": 9.081, "c": 14.465}, "sites": [["Cs", "4a", 0, 0, 0.25], ["Cs", "8h", 0.1609, 0.6609, 0], ["Co", "4b", 0, 0.5, 0.25], ["Cl", "4c", 0, 0, 0], ["Cl", "16l", 0.1429, 0.6429, 0.3423]], "relaxed_in": "r²SCAN+U+rVV10 (U = 2.3 eV on Co)", "starting_structure": "a measured one from the Crystallography Open Database", "slab": {"atoms": 54, "thickness_A": 19.3, "surface_cell": {"a": 9.67, "b": 9.67, "gamma": 96.8}}}, "ground_state": {"method": "r²SCAN+U+rVV10", "program": "dft", "energy_above_hull_meV_per_atom": 0, "magnetic_order": "ferromagnetic", "kind_of_order_is_decided_in_this_method": false}, "notes_on_the_results": {"notes": ["A calculation of the band edges in HSE06 failed.", "Another cut of this face gives 0.32 J/m².", "The remaining notes are on the crystal's structure and ground state.", "The magnetic order is undecided, since the lowest states are too close to rank with confidence.", "The gap depends on the order: in r²SCAN+U+rVV10 and on the same k-points, another state, with opposed spins and no net moment, has a gap that is 0.09 eV wider."]}, "run_times": {"this_property": ["The learned potential PET-OMat, first guess at the structure, which DFT may not use (18 atoms): 10 s on 4 vCPUs (AMD EPYC).", "The learned potential PET-OMat, screening and relaxations of candidate slabs, 3 runs (at most 96 atoms): from 58 s (1 face) to 4.8 min (13 faces) on 16 vCPUs, summing to 8.2 min.", "r²SCAN+U+rVV10 relaxation in a fixed cell, 11 runs (spin-polarised): from 40 s (18 atoms, 36 k-points, 4 steps) to 4.6 min (90 atoms, 4 k-points, cell with vacuum, 5 steps) on 16 vCPUs (AMD EPYC), summing to 22 min.", "r²SCAN+U+rVV10 single point, 16 runs (spin-polarised): from 13 s (18 atoms, 36 k-points) to 4.3 min (108 atoms, 6 k-points, cell with vacuum) on 16 vCPUs, summing to 24 min.", "r²SCAN+U+rVV10 single point with band energies, 4 runs (bands at 14 k-points, spin-polarised, cell with vacuum): from 3.6 min (54 atoms, 9 k-points) to 14 min (108 atoms, 6 k-points) on 16 vCPUs, summing to 32 min.", "r²SCAN+U+rVV10 single point with band energies, 2 runs (18 atoms, bands at 1 k-point, spin-polarised): 29 s (2×2×2 k-mesh) and 33 s (16 k-points) on 4 vCPUs (Intel Xeon).", "HSE06 single point with band energies (18 atoms, 2×2×2 k-mesh, bands at 1 k-point, spin-polarised): 29 s on 16 vCPUs (AMD EPYC).", "HSE06 single point, 2 runs (2 k-points, spin-polarised, cell with vacuum): 34 min (54 atoms) and 78 min (72 atoms) on 32 vCPUs.", "HSE06 single point, unfinished, 2 runs (36 atoms, 4 k-points, spin-polarised, cell with vacuum): 5.0 to 13 h each on 16 vCPUs (AMD EPYC).", "Together these used 363 vCPU-hours.", "These runs were for 4 cuts of its faces together."]}}